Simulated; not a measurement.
{"formula": "Ba3Co(CN)3", "space_group": "P6_3/m", "property": "surface energy and band edges", "of": {"face": "(1 0 -1 0)", "termination": "N, with Ba at 0.29 Å beneath it as cut"}, "method": {"name": "r²SCAN on a slab, with HSE06 for the band edges that are marked so", "program": "dft", "known_error": "In our tests on ten faces, ionisation energies were on average 0.4 eV off in HSE06 and 0.8 in r²SCAN, and up to 1.1 and 1.7 too low (MgO), and seven faces' affinities 0.3 and 0.4 eV off on average, and up to 0.9 and 1.2; the surface energy is untested."}, "notes": ["The cut breaks 11.5 Ba–N (2.76 to 3.33 Å) and 7.6 Ba–C (2.96 to 3.04 Å) bonds per nm², for the two new faces together.", "The slab is bare and stoichiometric. A learned potential (PET-OMat) chose its cut and starting positions, from which r²SCAN relaxed it, with its middle held. A reconstruction may have been missed."], "caution": "Some of these results are doubtful; see the notes after them.", "values": {"surface_energy_J_per_m2": 0.51, "ionisation_energy_eV": 1.89, "electron_affinity_eV": 1.1, "ionisation_energy_hse06_eV": 2.0, "electron_affinity_hse06_eV": 0.82, "gap_at_face_eV": 0.79, "tensile_surface_stress_averaged_over_directions_N_per_m": 0.5, "outer_atoms_move_out_from_slab_middle_A": {"N": -0.09}}, "structure": {"cell": {"a": 9.069, "c": 5.775}, "sites": [["Ba", "6h", 0.3775, 0.0691, 0.25], ["Co", "2c", "1/3", "2/3", 0.25], ["C", "6h", 0.156, 0.6941, 0.25], ["N", "6h", 0.0317, 0.7155, 0.25]], "relaxed_in": "r²SCAN", "starting_structure": "a calculated one from the Materials Project", "slab": {"atoms": 60, "thickness_A": 23.6, "surface_cell": {"a": 5.77, "b": 9.07, "gamma": 90.0}}}, "ground_state": {"method": "r²SCAN", "program": "dft", "energy_above_hull_meV_per_atom": 0, "magnetic_order": "none"}, "notes_on_the_results": {"notes": ["The band edges in HSE06 rest on its gap for the crystal, of 1.18 eV. If this gap lies between the filled and the empty d levels of Co, HSE06 may overstate it, since in pyrite it sets such levels over 1 eV farther apart than GW does (Zhang and Jiang, 2021, Front. Chem. 9, 747972).", "The remaining notes are on the crystal's structure and ground state.", "At its size, the gap in r²SCAN is typically 20 to 40% too narrow, by our tests, and can be under half the real one."]}, "run_times": {"this_property": ["The learned potential PET-OMat, first guess at the structure, which DFT may not use (20 atoms): 12 s on 4 vCPUs (AMD EPYC).", "The learned potential PET-OMat, screening and relaxations of candidate slabs, 4 runs: from 1.9 min (at most 128 atoms, 1 face) to 17 min (at most 128 atoms, 14 faces) on 16 vCPUs (AMD EPYC), summing to 30 min.", "r²SCAN relaxation in a fixed cell, 6 runs (cell with vacuum): from 19 s (40 atoms, 9 k-points, 7 steps) to 77 s (100 atoms, 8 k-points, 5 steps) on 16 vCPUs (AMD EPYC), summing to 3.9 min.", "r²SCAN single point, 7 runs (cell with vacuum): from 10 s (40 atoms, 16 k-points) to 54 s (100 atoms, 10 k-points) on 16 vCPUs (AMD EPYC), summing to 3.0 min.", "r²SCAN single point, 5 runs: from 16 s (20 atoms, 96 k-points) to 28 s (20 atoms, 100 k-points) on 4 vCPUs (AMD EPYC), summing to 1.8 min.", "r²SCAN single point with band energies, 3 runs (cell with vacuum): from 27 s (60 atoms, 16 k-points, bands at 6 k-points) to 2.0 min (100 atoms, 10 k-points, bands at 18 k-points) on 16 vCPUs (AMD EPYC), summing to 3.6 min.", "r²SCAN single point with band energies, 2 runs (20 atoms, bands at 1 k-point): 15 s (45 k-points) and 18 s (80 k-points) on 4 vCPUs (AMD EPYC).", "HSE06 single point with band energies (20 atoms, 45 k-points, bands at 2 k-points): 30 s on 16 vCPUs (AMD EPYC).", "HSE06 single point (20 atoms, 45 k-points): 1.8 min on 16 vCPUs (AMD EPYC).", "HSE06 single point, 3 runs (cell with vacuum): from 32 s (40 atoms, 4 k-points) to 2.6 min (60 atoms, 6 k-points) on 16 vCPUs (AMD EPYC), summing to 4.0 min.", "Together these used 13 vCPU-hours.", "These runs were for 3 cuts of its faces together."]}}